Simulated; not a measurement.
{"material": "amorphous Si₄₃C₂₉B₂₁N₇ at 2.071 g/cm³", "family": "covalent amorphous films", "design": {"base": "Si", "second": "B", "second_percent": 21, "third": "C", "third_percent": 29, "fourth": "N", "fourth_percent": 7, "packing": 80}, "nominal_atomic_percent": {"B": 21.0, "C": 29.0, "N": 7.0, "Si": 43.0}, "method": "One cell of this glass, which learned potentials quenched from the melt and DFT then relaxed. One cell's values scatter about the glass's. Springs hindered gas molecules from forming while it was hot, and where there is Si they also hinder any O from bonding to C or H. The density is an input. So fast a quench leaves far more dangling bonds than a real film has, and the composition may really crystallise or unmix. VASP then calculated the cells in r²SCAN+rVV10 at one k-point, without spin. A cell counts as relaxed if no force is over 0.15 eV/Å. A learned potential proposes how the ions follow a strain or a field, and directions in which it slides are pinned. That can leave one cell's modulus a fifth too high. The moduli are Voigt's averages, an upper bound. Neighbours are counted within 0.4 Å of the sum of their covalent radii but not across four-membered rings, and their means are over the atoms other than hydrogen. The mean bond length averages each kind of bond's median, and leaves out bonds to hydrogen. The formation energy is from the elements' crystals and molecules, whose runs had their own cutoff and k-meshes, with no correction. The electrons' responses are plain r²SCAN's. The spectrum is of independent electrons on a finer mesh, with the empty bands raised by HSE06's shift. The index is at 633 nm, from ε∞ in a finite field, with that spectrum's dispersion. A defect's absorption can pull a cell's index below √ε∞.", "check_against_measurements": {"summary": "Against measurements on deposited films, at their measured densities, this method's mean error, and its root-mean-square error in a change, were: Young's modulus 15% high and 31% (9 cases, and 4 with no value); index 31% high and 76% (10 cases, and 7 with no value); dielectric constant κ 4% low and 23% (13 cases, and 1 with no value). Over amorphous materials of all sorts, they were 1% high and 2% for 50 bond lengths, and 1% high and 13% for 53 coordination numbers. The index did no better than predicting no change. No formation energy or thermal conductivity was compared.", "properties": {"Young's modulus": {"bar": "missed, with an error in a change of 31%, against a bar of 22% and 143% for predicting no change", "least_change_taken_as_resolved": "37%"}, "dielectric constant κ": {"bar": "missed, with an error in a change of 23%, against a bar of 15% and 40% for predicting no change", "least_change_taken_as_resolved": "27%"}, "mean bond length": {"bar": "missed, with an error in a change of 2.7% among films, against a bar of 2% and 22% for predicting no change", "least_change_taken_as_resolved": "4%"}, "mean coordination number": {"bar": "missed, with an error in a change of 13% (15% among films), against a bar of 10% and 69% for predicting no change", "least_change_taken_as_resolved": "17%"}}, "failed": {"refractive index": "an error in a change of 76%, against a bar of 3.5% and 18% for predicting no change"}}, "atoms_in_the_cell": {"B": 21, "C": 29, "N": 7, "Si": 43}, "density_g_per_cm3": 2.071, "youngs_modulus_gpa": 139.088, "mean_coordination": 3.72, "mean_bond_length_angstrom": 1.92, "formation_energy_ev_per_atom": 0.157, "pressure_gpa": -5.163, "bulk_modulus_gpa": 79.127, "shear_modulus_gpa": 57.615, "hse06_gap_between_levels_at_gamma_ev": 0.342, "failures": ["It gave no response to a field. Its gap in r²SCAN is under 0.25 eV, which is too narrow for a finite field."], "structure_from_the_learned_potential": {"cubic_cell_side_angstrom": 11.468, "positions_angstrom": {"B": [[3.086, 0.496, 5.876], [1.841, 7.366, 3.017], [5.416, 0.603, 6.857], [3.468, 11.112, 4.195], [10.496, 7.306, 10.859], [6.305, 9.553, 7.163], [4.514, 2.987, 5.918], [1.288, 3.292, 8.262], [8.436, 4.652, 8.386], [0.148, 5.303, 9.497], [6.997, 10.324, 3.532], [8.906, 9.4, 7.396], [3.338, 5.3, 6.066], [10.708, 0.603, 3.498], [6.056, 5.033, 5.469], [10.264, 9.448, 9.398], [0.453, 0.48, 6.651], [7.732, 11.467, 8.13], [3.884, 10.282, 5.82], [6.294, 1.82, 8.664], [9.965, 0.201, 8.148]], "C": [[5.122, 10.547, 6.848], [10.78, 5.488, 2.214], [0.509, 3.579, 6.922], [8.812, 0.511, 9.232], [9.276, 7.897, 3.686], [0.395, 3.193, 3.904], [9.144, 3.01, 5.595], [0.376, 8.753, 5.49], [5.956, 3.603, 5.951], [1.001, 3.981, 9.532], [10.793, 5.777, 5.231], [6.096, 7.973, 7.005], [1.997, 5.907, 3.402], [1.661, 1.148, 6.006], [10.176, 10.118, 7.968], [6.793, 1.12, 7.445], [7.493, 5.819, 5.282], [10.528, 10.638, 3.537], [3.454, 8.768, 5.429], [3.17, 3.831, 5.414], [9.179, 7.928, 6.815], [2.175, 6.183, 6.725], [2.329, 10.418, 3.316], [6.351, 2.386, 9.915], [4.226, 1.516, 6.413], [9.887, 7.888, 0.674], [8.105, 6.056, 8.502], [4.655, 5.901, 5.322], [8.795, 3.273, 8.245]], "N": [[11.171, 5.972, 10.764], [10.732, 1.099, 7.31], [4.258, 0.483, 3.275], [7.623, 10.084, 7.589], [10.247, 8.04, 9.607], [0.59, 8.086, 2.755], [11.123, 5.898, 8.245]], "Si": [[8.248, 2.258, 9.805], [1.488, 2.917, 5.46], [6.814, 6.422, 9.946], [9.757, 10.996, 10.662], [5.17, 7.397, 8.548], [8.929, 9.754, 3.255], [9.803, 6.993, 8.315], [8.894, 9.528, 0.869], [2.783, 0.556, 2.255], [0.377, 5.058, 3.681], [3.43, 10.728, 7.812], [7.462, 2.721, 6.551], [3.331, 8.762, 3.48], [5.368, 2.722, 11.42], [11.009, 1.452, 0.504], [5.885, 8.702, 3.582], [0.068, 4.97, 0.647], [6.848, 1.905, 1.559], [5.73, 5.1, 0.179], [0.28, 9.942, 6.988], [7.553, 6.986, 3.738], [7.976, 7.433, 0.366], [9.218, 4.365, 2.373], [0.417, 5.396, 6.767], [10.501, 7.35, 2.321], [5.986, 0.46, 3.074], [7.616, 6.909, 6.811], [8.948, 2.564, 0.701], [2.831, 6.943, 8.41], [0.741, 1.695, 2.728], [10.034, 2.498, 3.984], [10.273, 2.784, 7.092], [3.486, 5.101, 4.018], [4.97, 7.714, 5.533], [0.604, 9.608, 3.722], [3.142, 1.745, 0.157], [1.98, 8.001, 6.194], [2.696, 1.552, 7.697], [10.295, 7.645, 5.294], [1.183, 3.092, 11.141], [9.1, 4.814, 4.996], [7.302, 5.711, 1.802], [1.931, 9.078, 8.496]]}}, "structure_relaxed_by_dft": {"cubic_cell_side_angstrom": 11.468, "positions_angstrom": {"B": [[3.096, 0.452, 5.896], [1.863, 7.363, 2.989], [5.444, 0.603, 6.862], [3.468, 11.113, 4.209], [10.454, 7.303, 10.867], [6.316, 9.542, 7.187], [4.522, 2.988, 5.937], [1.311, 3.296, 8.243], [8.449, 4.651, 8.394], [0.111, 5.291, 9.479], [7.0, 10.353, 3.56], [8.926, 9.379, 7.402], [3.323, 5.313, 5.995], [10.717, 0.578, 3.501], [6.057, 5.031, 5.483], [10.242, 9.447, 9.411], [0.437, 0.464, 6.653], [7.752, 11.448, 8.117], [3.868, 10.268, 5.868], [6.257, 1.781, 8.621], [9.967, 0.189, 8.15]], "C": [[5.146, 10.546, 6.884], [10.758, 5.476, 2.203], [0.521, 3.573, 6.907], [8.828, 0.506, 9.247], [9.264, 7.893, 3.695], [0.384, 3.188, 3.895], [9.149, 3.019, 5.615], [0.402, 8.736, 5.511], [5.946, 3.629, 6.024], [0.982, 3.984, 9.517], [10.796, 5.777, 5.216], [6.101, 7.956, 7.023], [2.006, 5.889, 3.363], [1.667, 1.136, 6.017], [10.18, 10.107, 7.981], [6.841, 1.105, 7.417], [7.49, 5.811, 5.267], [10.527, 10.621, 3.588], [3.483, 8.766, 5.405], [3.172, 3.818, 5.368], [9.189, 7.924, 6.807], [2.184, 6.164, 6.692], [2.337, 10.4, 3.311], [6.305, 2.342, 9.886], [4.244, 1.507, 6.416], [9.879, 7.897, 0.684], [8.107, 6.052, 8.505], [4.673, 5.914, 5.236], [8.807, 3.269, 8.242]], "N": [[11.114, 5.952, 10.753], [10.716, 1.087, 7.304], [4.255, 0.47, 3.293], [7.641, 10.061, 7.598], [10.201, 8.035, 9.617], [0.591, 8.06, 2.776], [11.116, 5.907, 8.222]], "Si": [[8.232, 2.25, 9.785], [1.484, 2.895, 5.437], [6.797, 6.473, 9.947], [9.75, 10.988, 10.689], [5.158, 7.568, 8.635], [8.919, 9.756, 3.273], [9.787, 6.992, 8.305], [8.866, 9.534, 0.882], [2.782, 0.526, 2.271], [0.372, 5.058, 3.664], [3.449, 10.784, 7.831], [7.474, 2.74, 6.599], [3.376, 8.756, 3.447], [5.397, 2.82, 11.406], [11.008, 1.436, 0.484], [5.891, 8.717, 3.531], [0.016, 4.955, 0.635], [6.825, 1.825, 1.511], [5.652, 5.18, 0.21], [0.286, 9.925, 7.012], [7.549, 6.982, 3.712], [7.956, 7.466, 0.353], [9.207, 4.334, 2.365], [0.422, 5.385, 6.753], [10.482, 7.344, 2.328], [6.002, 0.524, 3.136], [7.622, 6.902, 6.812], [8.936, 2.557, 0.672], [2.857, 6.906, 8.382], [0.711, 1.701, 2.69], [10.028, 2.492, 3.998], [10.284, 2.787, 7.095], [3.48, 5.092, 3.991], [5.017, 7.739, 5.505], [0.608, 9.581, 3.756], [3.159, 1.899, 0.275], [2.023, 7.999, 6.195], [2.704, 1.594, 7.679], [10.3, 7.641, 5.296], [1.131, 3.09, 11.126], [9.11, 4.813, 5.053], [7.292, 5.706, 1.785], [2.02, 9.068, 8.468]]}}, "run_times": ["melt and quenches on learned NEPs in LAMMPS, and an anneal on PET-MAD-S 1.6, 6 runs (100 atoms): 6,427 to 9,178 s each on 4 vCPUs (AMD EPYC).", "r²SCAN+rVV10 relaxation in VASP, 5 runs (100 atoms): 694 to 1,570 s each on 16 vCPUs (AMD EPYC, Intel Xeon).", "r²SCAN response to a field in VASP (100 atoms): 1,554 s on 16 vCPUs (Intel Xeon).", "r²SCAN response to a field in VASP (again, by damped steps, as the Born charges had missed their sum rule) (100 atoms): 12,200 s on 16 vCPUs (AMD EPYC).", "r²SCAN+rVV10 force constants in VASP (100 atoms): 814 s on 16 vCPUs (AMD EPYC).", "r²SCAN+rVV10 elastic constants in VASP, 5 runs (100 atoms): 726 to 1,150 s each on 16 vCPUs (AMD EPYC, Intel Xeon).", "HSE06 levels in VASP, 3 runs (100 atoms): 105 to 200 s each on 16 vCPUs (AMD EPYC, Intel Xeon).", "r²SCAN optical spectrum in VASP, 3 runs (100 atoms): 366 to 543 s each on 16 vCPUs (AMD EPYC).", "r²SCAN response to a field in VASP, with no result, 2 runs: 87 to 112 s each on 16 vCPUs (AMD EPYC)."]}